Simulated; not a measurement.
{"formula": "BiCdO2Cl", "space_group": "P2_1/m", "property": "Bader charges", "method": {"name": "r²SCAN+rVV10, with Bader's analysis of the density", "program": "our DFT code", "known_error": "In our tests on over 100 crystals, our DFT code's and VASP's mean charges of an element differed by 0.01 e in the median, and by about 0.3 e at most, in perchlorates, where our DFT code's match a calculation with all the electrons."}, "notes": ["A Bader charge is not an oxidation state: in a salt it's usually smaller, and in an alloy it also counts how the atoms share the space.", "Our own script averages the atoms' charges, and gives any maximum of the density on a bond between two like atoms of a non-metal or metalloid to those atoms.", "The values leave out spin–orbit coupling.", "The remaining notes are on the crystal's structure and ground state.", "Without spin–orbit coupling, a wide gap in r²SCAN+rVV10 of an oxide of Bi is typically within about 10% of the measured edge of absorption."], "structure": {"cell": {"a": 6.035, "b": 4.132, "c": 7.586, "beta": 101.66}, "sites": [["Bi", "2e", 0.193, 0.25, 0.406], ["Cd", "2e", 0.1616, 0.25, 0.9083], ["O", "2e", 0.956, 0.25, 0.5921], ["O", "2e", 0.9876, 0.25, 0.1467], ["Cl", "2e", 0.5448, 0.25, 0.8171]], "relaxed_in": "r²SCAN+rVV10", "starting_structure": "a measured one from the Crystallography Open Database"}, "values": {"mean_charges_e": {"Bi": 1.86, "Cd": 1.3, "O": -1.22, "Cl": -0.71}, "mean_basin_volumes_Å3": {"Bi": 21.6, "Cd": 15.5, "O": 13.6, "Cl": 28.4}}, "ground_state": {"method": "r²SCAN+rVV10", "program": "our DFT code", "energy_above_hull_meV_per_atom": 0, "magnetic_order": "none"}, "run_times": {"this_property": ["Our DFT code, r²SCAN+rVV10 single point with Bader charges (10 atoms, 200 k-points): 23 s on 4 vCPUs (AMD EPYC)."]}}